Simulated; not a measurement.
{"formula": "RhAl", "space_group": "Pm-3m", "property": "pair of antisites", "of": {"defect": "Al and Rh on each other's sites", "charge": 0}, "method": {"name": "r²SCAN supercell, relaxed in a fixed cell", "program": "dft", "known_error": "It wasn't checked against measurement; in seven tests a larger cell changed it by up to 0.34 eV, and may change it by more where the two atoms aren't neighbours or leave their sites."}, "notes": ["Two nearby atoms of unlike elements, from among Al and Rh, were exchanged in a supercell of 64 atoms that repeats every 10.3 Å, and all atoms were relaxed in the fixed cell."], "structure": {"cell": {"a": 2.978}, "sites": [["Rh", "1a", 0, 0, 0], ["Al", "1b", 0.5, 0.5, 0.5]], "relaxed_in": "r²SCAN", "starting_structure": "a calculated one from the Materials Project"}, "values": {"energy_to_exchange_two_nearby_atoms_eV": 4.34}, "ground_state": {"method": "r²SCAN", "program": "dft", "energy_above_hull_meV_per_atom": 0, "magnetic_order": "none"}, "notes_on_the_results": {"notes": ["The pair is Al–Rh (2.58 Å), whose exchange takes 4.34 eV.", "The mean distance to the atoms that were nearest to each site goes from 2.58 to 2.70 Å with Rh on Al's site and from 2.58 to 2.58 Å with Al on Rh's site.", "A learned potential (PET-OMat) gave DFT its first guess, and found no other low minimum by pushing the atoms around this pair, leaving aside any in which it goes back."]}, "run_times": {"this_property": ["The learned potential PET-OMat, relaxations of a supercell with an antisite pair (64 atoms, 1 defect position): 41 s on 16 vCPUs (AMD EPYC).", "r²SCAN relaxation in a fixed cell, 2 runs (64 atoms, 3×3×3 k-mesh): 1.8 min (5 steps) and 1.9 min (3 steps) on 16 vCPUs.", "r²SCAN single point, 3 runs (64 atoms): from 72 s (3×3×3 k-mesh, spin-polarised) to 1.7 min (6×6×6 k-mesh) on 16 vCPUs (AMD EPYC), summing to 4.5 min.", "r²SCAN single point, 2 runs (2 atoms): 1 s (864 k-points) and 3 s (6,912 k-points) on 4 vCPUs (Intel Xeon).", "Together these used 2.4 vCPU-hours.", "Its runs, timed or not, include those on the perfect crystal."]}}